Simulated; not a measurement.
{"formula": "MgFe3Ru3P4", "space_group": "P-6m2", "property": "Mössbauer parameters", "of": {"nucleus": "99Ru"}, "method": {"name": "r²SCAN", "program": "dft", "known_error": "In our tests its isomer shifts missed 11 measured ones by 0.06 mm/s on average, of a range of 1.9."}, "notes": ["The parameters are for atoms at rest. Velocities are for the γ ray of 89.4 keV. The coupling is eQVzz, for the excited level's tabulated quadrupole moment Q of +231 mb (Stone, IAEA, INDC(NDS)-0833, 2021).", "The hyperfine field rests on the calculated magnetic order, leaves out its orbital and dipolar parts, which can be as large, and isn't given as a value. In our tests on two oxides, with parallel spins, it was 0.9 and 2.9 times the measured one.", "The isomer shift is against Ru metal, from the density at the nucleus by a straight line that is fitted to the measured shifts of 11 sites. Four of those are complex ions, which we calculated in salts of our own choice. We haven't compared this nucleus's calculated couplings with measured ones.", "The gradients are those of the magnetic state, whose order, uneven filling of the orbitals or slight distortion can give a site a gradient or an asymmetry that the structure's symmetry forbids.", "A range runs over a site's atoms, which the magnetic state makes differ.", "The remaining notes are on the crystal's structure and ground state.", "r²SCAN puts the magnetic metals Cr, Fe and Co too low in energy beside many of their compounds, so one that has been made can seem unstable, most of all where that element is among its competing phases.", "r²SCAN can give a metal moments that are too large, or that the real one lacks, and can choose the wrong order."], "caution": "The crystal's structure or ground state is in some doubt; see the notes after the results.", "values": {"sites": {"Ru": {"isomer_shift_mm_per_s": -0.42, "quadrupole_coupling_mm_per_s": {"from": -0.41, "to": -0.36}, "Vzz_1e21_V_per_m2": {"from": -5.31, "to": -4.62}, "asymmetry": {"from": 0.1, "to": 0.3}, "Vzz_axis": "at right angles to c (towards a neighbouring P)", "contact_hyperfine_field_T": null}}}, "structure": {"cell": {"a": 6.88, "c": 3.451}, "sites": [["Mg", "1a", 0, 0, 0], ["Fe", "3k", 0.1976, 0.8024, 0.5], ["Ru", "3j", 0.5328, 0.4672, 0], ["P", "1c", "1/3", "2/3", 0], ["P", "3k", 0.8185, 0.1815, 0.5]], "relaxed_in": "r²SCAN", "starting_structure": "a calculated one from the Open Quantum Materials Database"}, "ground_state": {"method": "r²SCAN", "program": "dft", "energy_above_hull_meV_per_atom": 87, "magnetic_order": "antiferromagnetic"}, "notes_on_the_results": {"notes": ["At Ru the calculation gives a contact hyperfine field of size 7.8 to 10.9 T.", "By Löwdin's projections, Ru's d orbitals hold 7.48 electrons, and dxy + dx²−y² − (dxz + dyz)/2 − dz² is 0.00, with z along the axis of Vzz. These counts move charge from anions to cations, so they compare only between sites with like neighbours, and to about 0.03 electron. A positive imbalance makes Vzz more positive, but uneven p orbitals, which aren't counted, often outweigh it.", "The remaining notes are on the crystal's structure and ground state.", "A non-collinear magnetic order, of which none was calculated, is likely to be lower.", "In its magnetic order, a distortion strains the crystal by up to 0.5% and shifts atoms by up to 0.02 Å, which is averaged out in the structure that is given."]}, "run_times": {"this_property": ["r²SCAN single point with electric field gradients, 2 runs (22 atoms, spin-polarised): 49 s (300 k-points) and 4.1 min (672 k-points) on 16 vCPUs.", "r²SCAN single point (22 atoms, 300 k-points, spin-polarised): 89 s on 16 vCPUs (AMD EPYC).", "Together these used 1.7 vCPU-hours."]}}